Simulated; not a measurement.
{"formula": "V2MoCr", "space_group": "P4/mmm", "property": "plasma frequency and Fermi velocity", "method": {"name": "r²SCAN", "program": "The DFT code and BoltzTraP2 26.3.1", "known_error": "In our tests on 28 metals, its plasma frequencies missed the measured ones by 13% in the median and were mostly too high, most of all in the magnets Fe and FeSn, at 1.7 and 2.6 times the measured."}, "notes": ["BoltzTraP2 interpolated the bands from 1200 irreducible k-points. The sums over the Fermi surface are at 300 K, without spin–orbit coupling. The plasma frequency is Drude's, unscreened. All electrons are taken to have one mean free path λ, which isn't calculated. Correlations that make electrons heavier are left out.", "These are the figures of the magnetic order that is given, and can change much with that order.", "The remaining notes are on the crystal's structure and ground state.", "r²SCAN puts the magnetic metals Cr, Fe and Co too low in energy beside many of their compounds, so one that has been made can seem unstable, most of all where that element is among its competing phases.", "r²SCAN can give a metal moments that are too large, or that the real one lacks, and can choose the wrong order."], "values": {"plasma_frequency_eV": 5.53, "rms_fermi_velocity_1e5_m_per_s": 4.81, "resistivity_times_mean_free_path_1e-16_ohm_m2": 8.18, "lowest_plasma_frequency_eV": 3.94, "highest_plasma_frequency_eV": 6.17, "resistivity_times_mean_free_path_along_best_axis_1e-16_ohm_m2": 6.54, "resistivity_times_mean_free_path_along_worst_axis_1e-16_ohm_m2": 16.4}, "structure": {"cell": {"a": 3, "c": 6.043}, "sites": [["V", "2g", 0, 0, 0.2554], ["Mo", "1c", 0.5, 0.5, 0], ["Cr", "1d", 0.5, 0.5, 0.5]], "relaxed_in": "r²SCAN", "starting_structure": "a calculated one from the Alexandria database"}, "ground_state": {"method": "r²SCAN", "program": "dft", "energy_above_hull_meV_per_atom": 43, "magnetic_order": "antiferromagnetic"}, "notes_on_the_results": {"notes": ["The plasma frequency is 6.17 eV in the ab plane and 3.94 along c, with a root mean square of 5.53. On their own k-mesh, these sums have 0.69 states per eV and atom at the Fermi level.", "The resistivity times λ is 6.54 × 10⁻¹⁶ Ω m² in the ab plane and 16.4 along c, with a harmonic mean of 8.18."]}, "run_times": {"this_property": ["r²SCAN single point with band energies, 8 runs (8 atoms, 864 k-points, spin-polarised): from 10 s (bands at 198 k-points) to 60 s (bands at 600 k-points) on 16 vCPUs, summing to 3.5 min.", "BoltzTraP2, band interpolation and Boltzmann transport, 4 runs (8 atoms, 18 bands): from 8 s (84 irreducible k-points) to 22 s (1,200 irreducible k-points) on 4 vCPUs (AMD EPYC), summing to 48 s.", "Together these used 59 vCPU-minutes."]}}